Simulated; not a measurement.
{"formula": "Ca3Ag7Ge4", "space_group": "C2/m", "property": "electric field gradients and quadrupole couplings", "method": {"name": "r²SCAN", "program": "dft", "known_error": "In our tests on 74 crystals, 83 quadrupole couplings of various elements lay typically 10% from the measured ones, and within 25% four times in five, though small ones can be far off."}, "notes": ["The gradients are for atoms at rest. Vzz is the tensor's principal value of largest size. A coupling is the size of eQVzz/h, for the isotope's tabulated quadrupole moment Q (Stone, IAEA, INDC(NDS)-0833, 2021). A site's number counts its element's sites in the structure's order."], "caution": "Some of these results are doubtful; see the notes after them.", "structure": {"cell": {"a": 16.335, "b": 4.425, "c": 9.615, "beta": 125.17}, "sites": [["Ca", "2a", 0, 0, 0], ["Ca", "4i", 0.3086, 0, 0.3093], ["Ag", "2c", 0, 0, 0.5], ["Ag", "4i", 0.1467, 0, 0.4087], ["Ag", "4i", 0.3161, 0, 0.9724], ["Ag", "4i", 0.4942, 0, 0.714], ["Ge", "4i", 0.1165, 0, 0.8327], ["Ge", "4i", 0.3303, 0, 0.7109]], "relaxed_in": "r²SCAN", "starting_structure": "a calculated one from the Alexandria database"}, "values": {"sites": {"Ca1": {"Vzz_1e21_V_per_m2": 2.05, "asymmetry": 0.8, "Vzz_axis": "along b", "isotope": "43Ca", "quadrupole_coupling_size_MHz": 2.02, "highest_NQR_line_MHz": 0.404}, "Ca2": {"Vzz_1e21_V_per_m2": 1.44, "asymmetry": 0.49, "Vzz_axis": "towards a neighbouring Ag", "isotope": "43Ca", "quadrupole_coupling_size_MHz": 1.42, "highest_NQR_line_MHz": 0.296}, "Ag1": {"Vzz_1e21_V_per_m2": -9.64, "asymmetry": 0.29}, "Ag2": {"Vzz_1e21_V_per_m2": -4.28, "asymmetry": 0.95}, "Ag3": {"Vzz_1e21_V_per_m2": -2.04, "asymmetry": 0.16}, "Ag4": {"Vzz_1e21_V_per_m2": 8.53, "asymmetry": 0.42}, "Ge1": {"Vzz_1e21_V_per_m2": -7.02, "asymmetry": 0.69, "isotope": "73Ge", "quadrupole_coupling_size_MHz": 33.3, "highest_NQR_line_MHz": 5.32}, "Ge2": {"Vzz_1e21_V_per_m2": 7.42, "asymmetry": 0.03, "isotope": "73Ge", "quadrupole_coupling_size_MHz": 35.2, "highest_NQR_line_MHz": 5.86}}}, "ground_state": {"method": "r²SCAN", "program": "dft", "energy_above_hull_meV_per_atom": 62, "magnetic_order": "none"}, "notes_on_the_results": {"notes": ["At Ag1, Ag2, Ag3, Ag4, Ge1 and Ge2, a coarser mesh of k-points may change the gradient by up to a quarter, or by 0.04 × 10²¹ V/m² where it is small.", "Where the asymmetry is near 1, Vzz's sign and axis say little.", "The remaining notes are on the crystal's structure and ground state.", "Another structure of this formula, one built by analogy with a form of Ca₃Au₇Ge₄, in space group Imm2, lies 17 meV per atom below the crystal."]}, "run_times": {"this_property": ["r²SCAN single point with electric field gradients, 2 runs (14 atoms): 25 s (324 k-points) and 35 s (675 k-points) on 16 vCPUs (Intel Xeon)."]}}